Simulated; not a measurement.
{"formula": "Ba2Ca2P2Se", "space_group": "I4/mmm", "property": "spin–orbit splittings at the band edges", "method": {"name": "r²SCAN with spin–orbit coupling", "program": "dft", "known_error": "In our tests on 11 semiconductors with no atom heavier than tellurium, r²SCAN's split-off energies were typically 5% under the measured ones (in Carrier and Wei, arXiv:cond-mat/0403409), while its gaps are usually too narrow, and its spin splittings have had only one test against measurement (Sakano et al., arXiv:1205.3005)."}, "notes": ["The bands, and so the gap, were made self-consistent with spin–orbit coupling, with no atom moved.", "The crystal has an inversion, which with time reversal keeps every level twofold, so no band's spins are split.", "Coordinates of k are in the reciprocal axes of the conventional cell."], "caution": "The crystal's structure or ground state is in some doubt; see the notes after the results.", "structure": {"cell": {"a": 5.207, "c": 16.902}, "sites": [["Ba", "4e", 0, 0, 0.1854], ["Ca", "4c", 0, 0.5, 0], ["P", "4e", 0, 0, 0.3754], ["Se", "2a", 0, 0, 0]], "relaxed_in": "r²SCAN+rVV10", "starting_structure": "a guess, made by putting other elements into a structure that a learned potential had relaxed, and scaling its cell"}, "values": {"r²SCAN_gap_without_the_coupling_eV": 0.68, "r²SCAN_gap_with_the_coupling_eV": 0.67, "valence_top_at": "near k = (0.08, 0.08, 0)", "conduction_bottom_at": "zone-boundary point k = (0, 0, 1)", "valence_spin_splitting_meV": 0, "valence_spin_splitting_coefficient_α_eV_Å": 0, "conduction_spin_splitting_meV": 0, "conduction_spin_splitting_coefficient_α_eV_Å": 0}, "ground_state": {"method": "r²SCAN+rVV10", "program": "dft", "energy_above_hull_meV_per_atom": 349, "magnetic_order": "none"}, "notes_on_the_results": {"notes": ["Without the coupling, neither edge is a threefold level that lies clear of the other bands, so no split-off energy is given.", "The remaining notes are on the crystal's structure and ground state.", "At its size, the gap in r²SCAN+rVV10 is typically 20 to 40% too narrow, by our tests, and can be under half the real one."]}, "run_times": {"this_property": ["r²SCAN single point, 2 runs (7 atoms): 7 s (36 k-points) and 9 s (147 k-points) on 4 vCPUs (AMD EPYC).", "r²SCAN single point with band energies, 2 runs (7 atoms, 100 k-points): 10 s (bands at 13 k-points) and 14 s (bands at 61 k-points) on 4 vCPUs (AMD EPYC).", "r²SCAN+SOC single point with band energies (7 atoms, 75 k-points, with a search for the band edges over many further k-points): 10 s on 16 vCPUs (AMD EPYC).", "Together these used 5.3 vCPU-minutes."]}}